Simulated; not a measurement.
{"material": "amorphous LuYO₃ on 4H-SiC", "family": "amorphous insulators on GaN and silicon carbide", "design": {"channel": "4H-SiC", "host": "Y", "guest": "Lu", "share": 0.5, "nitrogen": 0}, "what": "one cell of amorphous LuYO₃", "formula": "Lu20Y20O60", "method": "Quenched from the melt with the learned potential PET-MAD, which also gave the vibrations, and relaxed with its cell in r²SCAN (our DFT code). The gap with vibrations is from one snapshot, so its difference from the gap at rest is noisy. A gap is at Γ. It passes over one filled level for every 20 anions, and up to as many empty ones that are spread over fewer than ten atoms. The optical permittivity is from r²SCAN in VASP.", "check_against_measurements": {"summary": "Barriers for holes were compared with 18 photoemission values from three groups, mostly of simple oxides on GaN. A change of insulator within one group's values was 0.63 eV off, against 1.03 eV for predicting no change, but among the metal oxides alone it was hardly better than predicting no change. Barriers for electrons failed the same check (1.6 eV off, no better than no change), and oxynitrides, the interface's own dipole and the other properties are unchecked.", "properties": {"barrier for holes": {"bar": "missed, with an error in a change of 0.63 eV, where 0.5 was allowed and predicting no change gives 1.03", "least_change_taken_as_resolved": "0.65 eV"}}, "failed": {"barrier for electrons": "an error in a change of 1.63 eV, against a bar of 0.50 and 1.60 for predicting no change"}}, "known_limit": "Against 12 measured cases on GaN and SiC, ten of this method's conduction edges were within about 0.8 eV, as often high as low. MgO's was about 3 eV too low, and that of an oxide of Al and Ti 1.5 eV too high. So a change in the barrier for electrons between insulators was no better than predicting none.", "caveats": ["By our own rule, a cell is partly crystallised if its cations' strongest Bragg peak is over half a perfect crystal's. Glassy ones have 0.15 to 0.4 of it, and some lie between.", "The hybrid's gaps of these glasses can miss those of real films by about 2 eV either way. Silica's is 9.9 eV against a measured 8.9 (Afanas'ev and Stesmans, 2000), and MgO's barriers on GaN are 2.3 eV for holes and 0.1 for electrons, against a measured 1.2 and 2.8 (Supardan and colleagues, 2019)."], "quench_ps": 13.8, "partly_crystallised": true, "density_g_cm3": 6.944, "optical_permittivity_zz": 3.689, "gap_ev": {"r2scan": 3.739, "hse06": 4.856, "dielectric_dependent_pbe0": 5.782, "dielectric_dependent_pbe0_with_vibrations": 5.485}, "cations": {"Lu": {"anions_around": 6.05, "median_bond_angstrom": 2.234}, "Y": {"anions_around": 6.0, "median_bond_angstrom": 2.284}}, "largest_force_left_ev_angstrom": 0.038, "structure_from_learned_potential": {"lattice_angstrom": [[11.416, 0.0, 0.0], [0.0, 11.416, 0.0], [0.0, 0.0, 11.416]], "sites_fractional": [["Lu", 0.435, 0.6216, 0.7884], ["O", 0.7175, 0.7957, 0.0481], ["O", 0.3256, 0.5451, 0.6554], ["Y", 0.3168, 0.6609, 0.1693], ["Lu", 0.2403, 0.1733, 0.3633], ["Y", 0.3873, 0.6726, 0.5073], ["Y", 0.3586, 0.1188, 0.0994], ["Lu", 0.9987, 0.1577, 0.1669], ["O", 0.0759, 0.0496, 0.3055], ["O", 0.1624, 0.0764, 0.0885], ["O", 0.3291, 0.0122, 0.2625], ["Lu", 0.4574, 0.8825, 0.3076], ["O", 0.8354, 0.6726, 0.2463], ["Y", 0.7197, 0.1687, 0.0053], ["O", 0.0202, 0.8512, 0.5296], ["Y", 0.36, 0.923, 0.7935], ["Lu", 0.8122, 0.0951, 0.7149], ["O", 0.5592, 0.5052, 0.8492], ["Lu", 0.1236, 0.7349, 0.881], ["Y", 0.6187, 0.8492, 0.7312], ["O", 0.0062, 0.6766, 0.7435], ["O", 0.4714, 0.7834, 0.1434], ["Y", 0.778, 0.6232, 0.9423], ["O", 0.8228, 0.4818, 0.8198], ["Y", 0.6766, 0.3605, 0.7505], ["Lu", 0.5618, 0.9033, 0.0176], ["O", 0.9309, 0.9595, 0.7746], ["O", 0.953, 0.751, 0.9823], ["Y", 0.0698, 0.4326, 0.3628], ["Lu", 0.9436, 0.7202, 0.4082], ["Lu", 0.6873, 0.8609, 0.4517], ["O", 0.0466, 0.3881, 0.7442], ["Y", 0.8407, 0.8716, 0.1973], ["O", 0.8924, 0.3835, 0.3341], ["Lu", 0.8472, 0.9018, 0.9284], ["Lu", 0.6535, 0.099, 0.2821], ["O", 0.8679, 0.0223, 0.0769], ["Lu", 0.2149, 0.4239, 0.8365], ["O", 0.7421, 0.9388, 0.6158], ["O", 0.1721, 0.3272, 0.4882], ["Lu", 0.5319, 0.1508, 0.5481], ["O", 0.7941, 0.7042, 0.53], ["O", 0.8359, 0.1256, 0.3296], ["O", 0.5599, 0.0053, 0.4246], ["O", 0.6222, 0.2447, 0.3937], ["Y", 0.1684, 0.9173, 0.198], ["Y", 0.4292, 0.2038, 0.8179], ["O", 0.1128, 0.3844, 0.9815], ["O", 0.5461, 0.685, 0.6382], ["O", 0.6534, 0.5023, 0.3155], ["O", 0.685, 0.993, 0.8815], ["O", 0.6633, 0.5426, 0.0743], ["Y", 0.6492, 0.5691, 0.4974], ["O", 0.264, 0.6021, 0.8857], ["O", 0.6328, 0.3028, 0.1518], ["Y", 0.9363, 0.5214, 0.6589], ["Lu", 0.177, 0.9042, 0.5997], ["O", 0.7667, 0.7651, 0.8038], ["O", 0.852, 0.8915, 0.386], ["O", 0.8701, 0.2745, 0.0805], ["O", 0.4988, 0.3103, 0.6699], ["O", 0.6967, 0.2032, 0.6229], ["O", 0.1618, 0.0732, 0.5319], ["O", 0.4052, 0.0358, 0.9359], ["O", 0.8224, 0.2312, 0.8435], ["O", 0.5639, 0.0643, 0.1179], ["Y", 0.2391, 0.3805, 0.1254], ["O", 0.9001, 0.5127, 0.0526], ["Lu", 0.7828, 0.4231, 0.1849], ["Lu", 0.9359, 0.3692, 0.9269], ["O", 0.3419, 0.829, 0.6067], ["Lu", 0.5018, 0.3685, 0.3118], ["O", 0.4112, 0.4931, 0.1605], ["Lu", 0.9637, 0.0274, 0.4444], ["O", 0.313, 0.7587, 0.3351], ["O", 0.1829, 0.7589, 0.0711], ["O", 0.1221, 0.2816, 0.2466], ["Y", 0.1055, 0.2306, 0.6338], ["O", 0.0176, 0.5681, 0.4864], ["O", 0.3597, 0.2622, 0.2247], ["Y", 0.0142, 0.6478, 0.1329], ["O", 0.4667, 0.0465, 0.6967], ["O", 0.3504, 0.3197, 0.9657], ["O", 0.5898, 0.2652, 0.9032], ["O", 0.4568, 0.4898, 0.4556], ["Y", 0.7967, 0.2777, 0.4661], ["O", 0.177, 0.8829, 0.7843], ["O", 0.9285, 0.1652, 0.5748], ["Lu", 0.8957, 0.8102, 0.6701], ["O", 0.6595, 0.8911, 0.2601], ["O", 0.5561, 0.7291, 0.3976], ["Lu", 0.3546, 0.3778, 0.574], ["O", 0.4848, 0.7988, 0.8642], ["O", 0.7655, 0.4399, 0.5818], ["O", 0.2676, 0.2762, 0.7269], ["Y", 0.5275, 0.4135, 0.0183], ["O", 0.3928, 0.2352, 0.4551], ["O", 0.1566, 0.5384, 0.2172], ["Y", 0.6365, 0.6735, 0.21], ["O", 0.0243, 0.8013, 0.252]]}, "structure_after_r2scan": {"lattice_angstrom": [[11.541, -0.1, -0.217], [-0.1, 11.22, 0.054], [-0.217, 0.054, 11.523]], "sites_fractional": [["Lu", 0.4433, 0.6273, 0.7861], ["O", 0.7182, 0.7876, 0.0467], ["O", 0.3312, 0.5438, 0.6586], ["Y", 0.3191, 0.6587, 0.171], ["Lu", 0.2402, 0.1682, 0.3619], ["Y", 0.3895, 0.6839, 0.5053], ["Y", 0.3471, 0.1096, 0.0991], ["Lu", 0.0027, 0.1508, 0.1635], ["O", 0.0704, 0.044, 0.3073], ["O", 0.154, 0.0687, 0.091], ["O", 0.3176, 0.0127, 0.2714], ["Lu", 0.4644, 0.8933, 0.2899], ["O", 0.8323, 0.6622, 0.2468], ["Y", 0.7352, 0.1693, 0.9938], ["O", 0.009, 0.8496, 0.5347], ["Y", 0.36, 0.9218, 0.7944], ["Lu", 0.8253, 0.1023, 0.7063], ["O", 0.573, 0.5156, 0.8576], ["Lu", 0.1242, 0.7391, 0.8858], ["Y", 0.6162, 0.871, 0.7317], ["O", 0.0072, 0.6798, 0.7445], ["O", 0.4745, 0.7711, 0.1379], ["Y", 0.755, 0.6158, 0.9366], ["O", 0.8256, 0.4856, 0.8158], ["Y", 0.6804, 0.3595, 0.7477], ["Lu", 0.5642, 0.8948, 0.022], ["O", 0.9296, 0.961, 0.7784], ["O", 0.9584, 0.7564, 0.9856], ["Y", 0.0746, 0.4314, 0.3631], ["Lu", 0.938, 0.7129, 0.4096], ["Lu", 0.6897, 0.8644, 0.4469], ["O", 0.0506, 0.3874, 0.7443], ["Y", 0.8401, 0.8639, 0.1961], ["O", 0.8966, 0.385, 0.3331], ["Lu", 0.848, 0.8984, 0.9289], ["Lu", 0.6515, 0.1113, 0.2724], ["O", 0.8639, 0.0221, 0.079], ["Lu", 0.2226, 0.4347, 0.833], ["O", 0.7446, 0.9439, 0.6135], ["O", 0.1768, 0.3261, 0.4884], ["Lu", 0.5343, 0.1493, 0.5444], ["O", 0.7923, 0.7024, 0.5301], ["O", 0.8291, 0.1285, 0.3355], ["O", 0.5623, 0.006, 0.4185], ["O", 0.6186, 0.2472, 0.3918], ["Y", 0.1651, 0.9064, 0.2096], ["Y", 0.4317, 0.2051, 0.816], ["O", 0.1177, 0.4208, 0.9792], ["O", 0.5445, 0.6969, 0.6368], ["O", 0.651, 0.4933, 0.3219], ["O", 0.6829, 0.995, 0.8916], ["O", 0.6608, 0.5322, 0.0821], ["Y", 0.6445, 0.5713, 0.4996], ["O", 0.2735, 0.6178, 0.8787], ["O", 0.6482, 0.276, 0.1447], ["Y", 0.9384, 0.5205, 0.6584], ["Lu", 0.1651, 0.8996, 0.6103], ["O", 0.7602, 0.7692, 0.8048], ["O", 0.853, 0.8886, 0.3811], ["O", 0.8832, 0.2761, 0.0752], ["O", 0.5028, 0.3103, 0.6675], ["O", 0.6988, 0.2044, 0.6196], ["O", 0.1578, 0.0708, 0.536], ["O", 0.3992, 0.0451, 0.9307], ["O", 0.8259, 0.2352, 0.8394], ["O", 0.5214, 0.0319, 0.1458], ["Y", 0.2399, 0.3818, 0.1245], ["O", 0.8898, 0.514, 0.0493], ["Lu", 0.7867, 0.4188, 0.1832], ["Lu", 0.9422, 0.38, 0.9257], ["O", 0.3275, 0.8234, 0.6158], ["Lu", 0.491, 0.3712, 0.3199], ["O", 0.4141, 0.4879, 0.1631], ["Lu", 0.9605, 0.0296, 0.4435], ["O", 0.3164, 0.7651, 0.3275], ["O", 0.1821, 0.7554, 0.0766], ["O", 0.1251, 0.2803, 0.2451], ["Y", 0.1105, 0.2323, 0.6336], ["O", 0.0183, 0.5619, 0.4886], ["O", 0.3591, 0.2571, 0.2193], ["Y", 0.0146, 0.6413, 0.1307], ["O", 0.4786, 0.0397, 0.6977], ["O", 0.3497, 0.3283, 0.959], ["O", 0.5936, 0.2673, 0.9014], ["O", 0.4507, 0.4958, 0.4553], ["Y", 0.7942, 0.2849, 0.463], ["O", 0.1765, 0.8918, 0.7935], ["O", 0.9315, 0.1741, 0.5719], ["Lu", 0.887, 0.8083, 0.6732], ["O", 0.6634, 0.8849, 0.2528], ["O", 0.5565, 0.73, 0.3953], ["Lu", 0.355, 0.3784, 0.5745], ["O", 0.4903, 0.8034, 0.8641], ["O", 0.7645, 0.4421, 0.5824], ["O", 0.2722, 0.2797, 0.7262], ["Y", 0.5286, 0.4055, 0.0205], ["O", 0.3939, 0.2382, 0.452], ["O", 0.1614, 0.5351, 0.2203], ["Y", 0.6349, 0.6658, 0.2139], ["O", 0.0233, 0.7884, 0.2573]]}, "run_times": ["r²SCAN and HSE06 on the channel's crystal in our DFT code (8 atoms): 8 s on 16 vCPUs (Intel Xeon).", "melt, quench and vibrations of the glass with PET-MAD, 6 runs (100 atoms): 643 to 2,662 s each on 4 vCPUs (AMD EPYC, Intel Xeon).", "r²SCAN relaxation of the glass in our DFT code, 6 runs (100 atoms): 148 to 822 s each on 16 vCPUs (AMD EPYC, Intel Xeon).", "levels of the glass in our DFT code, once with HSE06 and twice with dielectric-dependent PBE0, 6 runs (100 atoms): 433 to 948 s each on 16 vCPUs (AMD EPYC, Intel Xeon).", "melt and quench of the insulator on the channel with PET-MAD, 10 runs (270 atoms): 954 to 1,884 s each on 16 vCPUs (AMD EPYC).", "r²SCAN relaxation of the stack in our DFT code, 10 runs (366 atoms): 256 to 1,182 s each on 16 vCPUs (AMD EPYC, Intel Xeon)."]}